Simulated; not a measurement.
{"formula": "Na4LiPa3Se8", "space_group": "R-3m", "property": "relaxed structure and formation energy", "method": {"name": "r²SCAN+rVV10", "program": "dft", "known_error": "On compounds of Pa to Cm in our tests, with or without rVV10, it missed over 50 measured formation enthalpies by 0.07 to 0.08 eV per atom and 147 volumes by 2.2% on average. Its competing phases and elements may have used any of our builds. Put on one zero, their energies agreed within 0.13 meV per atom in nine of ten, but about one magnetic run in fifty ended in another state."}, "notes": ["A learned potential took the relaxation's first steps, and DFT finished it. No distortion of lower symmetry was looked for, except any that an order of spins or orbitals brings, so the crystal may be unstable against one.", "The values with spin–orbit coupling rest on a further run, with no atom moved and the spins started along c. All the others leave it out. With Pa to Cm we haven't tested the coupling's effect on the formation energy against measurement, and it can differ much between functionals and between programs.", "The hull is built from a list of measured and predicted phases of these elements, in the same method. Most of those were relaxed by a learned potential and then loosely by DFT, which in a few left the potential's cell as it was.", "In our tests the cohesive energies of Th to Cm missed by up to 1 eV per atom.", "The states at the Fermi level are averaged over about 0.1 eV.", "A label such as Na1 counts that element's sites, in the structure's order.", "The formation energy is relative to bcc Na, bcc Li, tetragonal Pa and trigonal Se.", "Our list of phases has no other structure of this formula, so none was compared.", "Few compounds of Pa have been made, so a missing competing phase is likelier than usual.", "A partly filled 5f shell has several states in r²SCAN, and a calculation can end in one that is up to 0.1 eV per atom above the lowest, with another gap and another ranking of the magnetic orders.", "The moments on protactinium are the spins alone, without the orbital moment, which opposes the spin and is usually as large or larger. The real moments on protactinium, and their order, may be quite different, or they may vanish.", "Protactinium has no stable isotope, so this crystal is radioactive.", "r²SCAN puts the filled 5f levels of protactinium too high and the empty ones too low, which can close a gap, and then makes its magnetic order unreliable.", "r²SCAN+rVV10 can give a metal moments that are too large, or that the real one lacks, and can choose the wrong order."], "caution": "Some of these results are doubtful; see the notes after them.", "values": {"formation_energy_eV_per_atom": -1.533, "energy_above_hull_meV_per_atom": 34, "cohesive_energy_eV_per_atom": 4.55, "band_gap_eV": 0.0, "states_at_fermi_level_per_eV_per_atom": 0.42, "unenhanced_sommerfeld_coefficient_mJ_per_K2_per_mol_of_atoms": 0.98, "density_g_per_cm3": 5.82, "volume_Å3_per_atom": 25.38, "magnetic_order": "ferromagnetic", "kind_of_order_is_decided_in_this_method": false, "net_moment_μB_per_formula_unit": 4.0, "formation_energy_with_spin_orbit_eV_per_atom": -1.531, "band_gap_with_spin_orbit_eV": 0.0, "states_at_fermi_level_with_spin_orbit_per_eV_per_atom": 0.5, "dimensions_of_bonding": 3, "is_polar": false, "nearest_neighbours_Å": {"Pa–Se": 2.87, "Li–Se": 2.88, "Na–Se": 2.98}, "neighbours": {"Na1": "6 Se at 3.00 Å [NaSe₆ octahedron, angles 86 to 94°]", "Na2": "6 Se (2 at 2.98 and 4 at 3.01 Å) [NaSe₆ octahedron, angles 87 to 93°]", "Li": "6 Se at 2.88 Å [LiSe₆ octahedron]", "Pa": "6 Se (4 at 2.87 and 2 at 2.90 Å) [PaSe₆ octahedron]", "Se1": "3 Pa at 2.90 Å and 3 Na at 2.98 Å", "Se2": "2 Pa at 2.87 Å, 1 Li at 2.88 Å and 3 Na (1 at 3.00 and 2 at 3.01 Å)"}, "lowest_mixture_of_other_formulas": [{"formula": "Na2PaSe3", "space_group": "C2/m", "share_of_atoms": 0.75, "formation_energy_eV_per_atom": -1.581, "structure_is_from": "OQMD"}, {"formula": "Pa2Se3", "space_group": "Pnma", "share_of_atoms": 0.156, "formation_energy_eV_per_atom": -1.588, "structure_is_by_analogy": true}, {"formula": "Li2Se", "space_group": "Fm-3m", "share_of_atoms": 0.094, "formation_energy_eV_per_atom": -1.42, "structure_is_from": "the Materials Project"}], "energy_above_that_mixture_meV_per_atom": 34}, "structure": {"cell": {"a": 8.243, "c": 20.703}, "sites": [["Na", "3a", 0, 0, 0], ["Na", "9e", 0.5, 0, 0], ["Li", "3b", 0, 0, 0.5], ["Pa", "9d", 0.5, 0, 0.5], ["Se", "6c", 0, 0, 0.2469], ["Se", "18h", 0.166, 0.834, 0.0889]], "relaxed_in": "r²SCAN+rVV10", "before_relaxation": {"source": "a calculated one from the Alexandria database", "space_group": "R-3m", "cell": {"a": 8.265, "c": 21.071}, "sites": [["Na", "3a", 0, 0, 0], ["Na", "9e", 0.5, 0, 0], ["Li", "3b", 0, 0, 0.5], ["Pa", "9d", 0.5, 0, 0.5], ["Se", "6c", 0, 0, 0.2455], ["Se", "18h", 0.1658, 0.8342, 0.0905]]}}, "notes_on_the_results": {"notes": ["Through its 6 Se, Na1 shares edges with 6 Na and 6 Pa, and corners with 6 Li. Through its 6 Se, Na2 shares edges with 6 Na, 2 Li and 4 Pa, and corners with 6 Pa. Through its 6 Se, Li shares edges with 6 Na and 6 Pa, and corners with 6 Na. Through its 6 Se, Pa shares edges with 6 Na, 2 Li and 4 Pa, and corners with 6 Na.", "The magnetic order is undecided, since the lowest states are too close to rank with confidence."]}, "run_times": {"relaxation_and_ground_state": ["The learned potential PET-MAD, first guess at the structure, which DFT may not use (16 atoms): 14 s on 4 vCPUs (AMD EPYC).", "r²SCAN+rVV10 single point, 2 runs (16 atoms): 23 s (108 k-points, light settings) and 30 s (3×3×3 k-mesh, spin-polarised) on 4 vCPUs (Intel Xeon).", "r²SCAN+rVV10 single point, 13 runs (spin-polarised): from 11 s (16 atoms, 98 k-points, light settings) to 10 min (32 atoms, 280 k-points) on 16 vCPUs (Intel Xeon), summing to 30 min.", "r²SCAN+rVV10 relaxation, 3 runs (spin-polarised): from 47 s (16 atoms, 100 k-points, 5 steps) to 6.8 min (64 atoms, 24 k-points, 7 steps) on 16 vCPUs (Intel Xeon), summing to 14 min.", "r²SCAN+rVV10 single point with band energies, 2 runs (16 atoms, 8×8×8 k-mesh, spin-polarised): 53 s (bands at 19 k-points) and 88 s (bands at 65 k-points) on 16 vCPUs (Intel Xeon).", "r²SCAN+rVV10 single point with density of states (16 atoms, 4×4×4 k-mesh, 8×8×8 k-mesh for the density of states, spin-polarised): 36 s on 16 vCPUs (Intel Xeon).", "r²SCAN+rVV10+SOC single point with density of states (16 atoms, 4×4×4 k-mesh, 8×8×8 k-mesh for the density of states): 1.7 min on 16 vCPUs (Intel Xeon).", "Together these used 13 vCPU-hours."]}}